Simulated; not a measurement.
{"material": "amorphous Zr₀.₆Al₀.₄O₁.₈ on GaN", "family": "amorphous insulators on GaN and silicon carbide", "design": {"channel": "GaN", "host": "Zr", "guest": "Al", "share": 0.4, "nitrogen": 0}, "what": "one periodic stack of amorphous Zr₀.₆Al₀.₄O₁.₈ and GaN(0001), with two interfaces", "formula": "Al16Ga120Zr24H18N120O81", "method": "Quenched from the melt with the learned potential PET-MAD, and partly relaxed in r²SCAN with the channel's inner planes held. The barriers use this stack's line-up, HSE06 edges for the channel, and dielectric-dependent PBE0 edges for the vibrating glass. The channel is two mirrored halves, whose backs are capped with hydrogen and face each other across a gap.", "check_against_measurements": {"summary": "Barriers for holes were compared with 18 photoemission values from three groups, mostly of simple oxides on GaN. A change of insulator within one group's values was 0.63 eV off, against 1.03 eV for predicting no change, but among the metal oxides alone it was hardly better than predicting no change. Barriers for electrons failed the same check (1.6 eV off, no better than no change), and oxynitrides, the interface's own dipole and the other properties are unchecked.", "properties": {"barrier for holes": {"bar": "missed, with an error in a change of 0.63 eV, where 0.5 was allowed and predicting no change gives 1.03", "least_change_taken_as_resolved": "0.65 eV"}}, "failed": {"barrier for electrons": "an error in a change of 1.63 eV, against a bar of 0.50 and 1.60 for predicting no change"}}, "known_limit": "Against 12 measured cases on GaN and SiC, ten of this method's conduction edges were within about 0.8 eV, as often high as low. MgO's was about 3 eV too low, and that of an oxide of Al and Ti 1.5 eV too high. So a change in the barrier for electrons between insulators was no better than predicting none.", "caveats": ["By our own rule, a cell is partly crystallised if its cations' strongest Bragg peak is over half a perfect crystal's. Glassy ones have 0.15 to 0.4 of it, and some lie between.", "The hybrid's gaps of these glasses can miss those of real films by about 2 eV either way. Silica's is 9.9 eV against a measured 8.9 (Afanas'ev and Stesmans, 2000), and MgO's barriers on GaN are 2.3 eV for holes and 0.1 for electrons, against a measured 1.2 and 2.8 (Supardan and colleagues, 2019)."], "against_photoemission": "This very pair wasn't compared. In the check's ZrO₂ on GaN, the insulator's conduction edge over the channel's valence edge is 0.32 eV below one group's measured value, and the barrier for holes is 0.75 eV above one group's measured value. This design may miss by another amount.", "quench_ps": 13.8, "partly_crystallised": false, "strongest_bragg_peak_of_the_cations": 0.313, "barriers_ev": {"electrons": 1.476, "holes": 1.449}, "r2scan_gap_at_one_k_point_ev": 2.364, "largest_force_left_ev_angstrom": 0.06, "structure_from_learned_potential": {"lattice_angstrom": [[9.567, 5.524, 0.0], [-9.567, 5.524, 0.0], [0.0, 0.0, 46.008]], "sites_fractional": [["Ga", 0.9984, 0.4979, 0.609], ["Ga", 0.1706, 0.8323, 0.6105], ["Ga", 0.0019, 0.999, 0.6093], ["Ga", 0.1678, 0.3356, 0.6097], ["Ga", 0.334, 0.6684, 0.6074], ["Ga", 0.3378, 0.167, 0.6094], ["Ga", 0.4986, 0.4997, 0.6133], ["Ga", 0.6672, 0.8299, 0.6097], ["Ga", 0.5008, 0.9985, 0.6095], ["Ga", 0.6671, 0.3351, 0.6095], ["Ga", 0.8355, 0.6649, 0.6087], ["Ga", 0.8322, 0.1655, 0.6099], ["N", 0.1634, 0.6651, 0.595], ["N", 0.3333, 0.9974, 0.5955], ["N", 0.1686, 0.1671, 0.5969], ["N", 0.3371, 0.5015, 0.5959], ["N", 0.5041, 0.8342, 0.5955], ["N", 0.5021, 0.3382, 0.5962], ["N", 0.6661, 0.6628, 0.5964], ["N", 0.8343, 0.998, 0.5959], ["N", 0.666, 0.1668, 0.5961], ["N", 0.8338, 0.4988, 0.5953], ["N", 0.0038, 0.833, 0.5964], ["N", 0.9985, 0.3313, 0.5957], ["Ga", 0.1658, 0.6667, 0.553], ["Ga", 0.3332, 0.9994, 0.5534], ["Ga", 0.1671, 0.1669, 0.5538], ["Ga", 0.3348, 0.5, 0.5536], ["Ga", 0.5011, 0.8339, 0.5532], ["Ga", 0.5006, 0.335, 0.5538], ["Ga", 0.6656, 0.6653, 0.5539], ["Ga", 0.8333, 0.9996, 0.5535], ["Ga", 0.6666, 0.1667, 0.5536], ["Ga", 0.8333, 0.4996, 0.5531], ["Ga", 0.0009, 0.8333, 0.5536], ["Ga", 0.9997, 0.3329, 0.5534], ["N", 0.0, 0.5, 0.5395], ["N", 0.1667, 0.8333, 0.5395], ["N", 0.0, 0.0, 0.5395], ["N", 0.1667, 0.3333, 0.5395], ["N", 0.3333, 0.6667, 0.5395], ["N", 0.3333, 0.1667, 0.5395], ["N", 0.5, 0.5, 0.5395], ["N", 0.6667, 0.8333, 0.5395], ["N", 0.5, 0.0, 0.5395], ["N", 0.6667, 0.3333, 0.5395], ["N", 0.8333, 0.6667, 0.5395], ["N", 0.8333, 0.1667, 0.5395], ["Ga", 0.0, 0.5, 0.4969], ["Ga", 0.1667, 0.8333, 0.4969], ["Ga", 0.0, 0.0, 0.4969], ["Ga", 0.1667, 0.3333, 0.4969], ["Ga", 0.3333, 0.6667, 0.4969], ["Ga", 0.3333, 0.1667, 0.4969], ["Ga", 0.5, 0.5, 0.4969], ["Ga", 0.6667, 0.8333, 0.4969], ["Ga", 0.5, 0.0, 0.4969], ["Ga", 0.6667, 0.3333, 0.4969], ["Ga", 0.8333, 0.6667, 0.4969], ["Ga", 0.8333, 0.1667, 0.4969], ["N", 0.1667, 0.6667, 0.483], ["N", 0.3333, 1.0, 0.483], ["N", 0.1667, 0.1667, 0.483], ["N", 0.3333, 0.5, 0.483], ["N", 0.5, 0.8333, 0.483], ["N", 0.5, 0.3333, 0.483], ["N", 0.6667, 0.6667, 0.483], ["N", 0.8333, 1.0, 0.483], ["N", 0.6667, 0.1667, 0.483], ["N", 0.8333, 0.5, 0.483], ["N", 0.0, 0.8333, 0.483], ["N", 1.0, 0.3333, 0.483], ["Ga", 0.1667, 0.6667, 0.4405], ["Ga", 0.3333, 1.0, 0.4405], ["Ga", 0.1667, 0.1667, 0.4405], ["Ga", 0.3333, 0.5, 0.4405], ["Ga", 0.5, 0.8333, 0.4405], ["Ga", 0.5, 0.3333, 0.4405], ["Ga", 0.6667, 0.6667, 0.4405], ["Ga", 0.8333, 1.0, 0.4405], ["Ga", 0.6667, 0.1667, 0.4405], ["Ga", 0.8333, 0.5, 0.4405], ["Ga", 0.0, 0.8333, 0.4405], ["Ga", 1.0, 0.3333, 0.4405], ["N", 0.0, 0.5, 0.4266], ["N", 0.1667, 0.8333, 0.4266], ["N", 0.0, 0.0, 0.4266], ["N", 0.1667, 0.3333, 0.4266], ["N", 0.3333, 0.6667, 0.4266], ["N", 0.3333, 0.1667, 0.4266], ["N", 0.5, 0.5, 0.4266], ["N", 0.6667, 0.8333, 0.4266], ["N", 0.5, 0.0, 0.4266], ["N", 0.6667, 0.3333, 0.4266], ["N", 0.8333, 0.6667, 0.4266], ["N", 0.8333, 0.1667, 0.4266], ["Ga", 0.0, 0.5, 0.384], ["Ga", 0.1667, 0.8333, 0.384], ["Ga", 0.0, 0.0, 0.384], ["Ga", 0.1667, 0.3333, 0.384], ["Ga", 0.3333, 0.6667, 0.384], ["Ga", 0.3333, 0.1667, 0.384], ["Ga", 0.5, 0.5, 0.384], ["Ga", 0.6667, 0.8333, 0.384], ["Ga", 0.5, 0.0, 0.384], ["Ga", 0.6667, 0.3333, 0.384], ["Ga", 0.8333, 0.6667, 0.384], ["Ga", 0.8333, 0.1667, 0.384], ["N", 0.1667, 0.6667, 0.3701], ["N", 0.3333, 1.0, 0.3701], ["N", 0.1667, 0.1667, 0.3701], ["N", 0.3333, 0.5, 0.3701], ["N", 0.5, 0.8333, 0.3701], ["N", 0.5, 0.3333, 0.3701], ["N", 0.6667, 0.6667, 0.3701], ["N", 0.8333, 1.0, 0.3701], ["N", 0.6667, 0.1667, 0.3701], ["N", 0.8333, 0.5, 0.3701], ["N", 0.0, 0.8333, 0.3701], ["N", 1.0, 0.3333, 0.3701], ["H", 0.3333, 1.0, 0.348], ["H", 0.1667, 0.1667, 0.348], ["H", 0.3333, 0.5, 0.348], ["H", 0.5, 0.8333, 0.348], ["H", 0.6667, 0.6667, 0.348], ["H", 0.6667, 0.1667, 0.348], ["H", 0.8333, 0.5, 0.348], ["H", 0.0, 0.8333, 0.348], ["H", 1.0, 0.3333, 0.348], ["Ga", 0.0071, 0.4975, 0.0002], ["Ga", 0.1581, 0.8275, 0.9971], ["Ga", 0.0009, 0.9988, 0.9999], ["Ga", 0.1682, 0.3309, 0.9984], ["Ga", 0.3339, 0.6706, 0.9992], ["Ga", 0.3358, 0.1653, 0.9995], ["Ga", 0.4969, 0.4974, 0.0021], ["Ga", 0.6612, 0.8299, 0.0014], ["Ga", 0.4965, 0.9999, 0.0039], ["Ga", 0.6678, 0.3302, 0.9997], ["Ga", 0.8238, 0.6656, 0.998], ["Ga", 0.8377, 0.1656, 0.0005], ["N", 0.1659, 0.6683, 0.0135], ["N", 0.3233, 0.9937, 0.0137], ["N", 0.1684, 0.1642, 0.0137], ["N", 0.3297, 0.5011, 0.0135], ["N", 0.4978, 0.8333, 0.0155], ["N", 0.5027, 0.3316, 0.0144], ["N", 0.6641, 0.6647, 0.0149], ["N", 0.832, 0.9961, 0.0135], ["N", 0.6702, 0.1666, 0.0147], ["N", 0.8355, 0.502, 0.0109], ["N", 0.9934, 0.8278, 0.0127], ["N", 0.0035, 0.3312, 0.0148], ["Ga", 0.1671, 0.6677, 0.0559], ["Ga", 0.3305, 0.9988, 0.0562], ["Ga", 0.1671, 0.1667, 0.056], ["Ga", 0.332, 0.5002, 0.056], ["Ga", 0.4994, 0.8326, 0.0572], ["Ga", 0.5004, 0.3327, 0.0566], ["Ga", 0.667, 0.6665, 0.0568], ["Ga", 0.8334, 0.9997, 0.0562], ["Ga", 0.668, 0.1673, 0.0568], ["Ga", 0.8339, 0.5008, 0.0553], ["Ga", 0.9994, 0.8324, 0.0556], ["Ga", 0.0011, 0.3331, 0.0566], ["N", 0.0, 0.5, 0.0704], ["N", 0.1667, 0.8333, 0.0704], ["N", 0.0, 0.0, 0.0704], ["N", 0.1667, 0.3333, 0.0704], ["N", 0.3333, 0.6667, 0.0704], ["N", 0.3333, 0.1667, 0.0704], ["N", 0.5, 0.5, 0.0704], ["N", 0.6667, 0.8333, 0.0704], ["N", 0.5, 0.0, 0.0704], ["N", 0.6667, 0.3333, 0.0704], ["N", 0.8333, 0.6667, 0.0704], ["N", 0.8333, 0.1667, 0.0704], ["Ga", 0.0, 0.5, 0.1129], ["Ga", 0.1667, 0.8333, 0.1129], ["Ga", 0.0, 0.0, 0.1129], ["Ga", 0.1667, 0.3333, 0.1129], ["Ga", 0.3333, 0.6667, 0.1129], ["Ga", 0.3333, 0.1667, 0.1129], ["Ga", 0.5, 0.5, 0.1129], ["Ga", 0.6667, 0.8333, 0.1129], ["Ga", 0.5, 0.0, 0.1129], ["Ga", 0.6667, 0.3333, 0.1129], ["Ga", 0.8333, 0.6667, 0.1129], ["Ga", 0.8333, 0.1667, 0.1129], ["N", 0.1667, 0.6667, 0.1268], ["N", 0.3333, 1.0, 0.1268], ["N", 0.1667, 0.1667, 0.1268], ["N", 0.3333, 0.5, 0.1268], ["N", 0.5, 0.8333, 0.1268], ["N", 0.5, 0.3333, 0.1268], ["N", 0.6667, 0.6667, 0.1268], ["N", 0.8333, 1.0, 0.1268], ["N", 0.6667, 0.1667, 0.1268], ["N", 0.8333, 0.5, 0.1268], ["N", 0.0, 0.8333, 0.1268], ["N", 1.0, 0.3333, 0.1268], ["Ga", 0.1667, 0.6667, 0.1694], ["Ga", 0.3333, 1.0, 0.1694], ["Ga", 0.1667, 0.1667, 0.1694], ["Ga", 0.3333, 0.5, 0.1694], ["Ga", 0.5, 0.8333, 0.1694], ["Ga", 0.5, 0.3333, 0.1694], ["Ga", 0.6667, 0.6667, 0.1694], ["Ga", 0.8333, 1.0, 0.1694], ["Ga", 0.6667, 0.1667, 0.1694], ["Ga", 0.8333, 0.5, 0.1694], ["Ga", 0.0, 0.8333, 0.1694], ["Ga", 1.0, 0.3333, 0.1694], ["N", 0.0, 0.5, 0.1833], ["N", 0.1667, 0.8333, 0.1833], ["N", 0.0, 0.0, 0.1833], ["N", 0.1667, 0.3333, 0.1833], ["N", 0.3333, 0.6667, 0.1833], ["N", 0.3333, 0.1667, 0.1833], ["N", 0.5, 0.5, 0.1833], ["N", 0.6667, 0.8333, 0.1833], ["N", 0.5, 0.0, 0.1833], ["N", 0.6667, 0.3333, 0.1833], ["N", 0.8333, 0.6667, 0.1833], ["N", 0.8333, 0.1667, 0.1833], ["Ga", 0.0, 0.5, 0.2258], ["Ga", 0.1667, 0.8333, 0.2258], ["Ga", 0.0, 0.0, 0.2258], ["Ga", 0.1667, 0.3333, 0.2258], ["Ga", 0.3333, 0.6667, 0.2258], ["Ga", 0.3333, 0.1667, 0.2258], ["Ga", 0.5, 0.5, 0.2258], ["Ga", 0.6667, 0.8333, 0.2258], ["Ga", 0.5, 0.0, 0.2258], ["Ga", 0.6667, 0.3333, 0.2258], ["Ga", 0.8333, 0.6667, 0.2258], ["Ga", 0.8333, 0.1667, 0.2258], ["N", 0.1667, 0.6667, 0.2397], ["N", 0.3333, 1.0, 0.2397], ["N", 0.1667, 0.1667, 0.2397], ["N", 0.3333, 0.5, 0.2397], ["N", 0.5, 0.8333, 0.2397], ["N", 0.5, 0.3333, 0.2397], ["N", 0.6667, 0.6667, 0.2397], ["N", 0.8333, 1.0, 0.2397], ["N", 0.6667, 0.1667, 0.2397], ["N", 0.8333, 0.5, 0.2397], ["N", 0.0, 0.8333, 0.2397], ["N", 1.0, 0.3333, 0.2397], ["H", 0.3333, 1.0, 0.2619], ["H", 0.1667, 0.1667, 0.2619], ["H", 0.3333, 0.5, 0.2619], ["H", 0.5, 0.8333, 0.2619], ["H", 0.6667, 0.6667, 0.2619], ["H", 0.6667, 0.1667, 0.2619], ["H", 0.8333, 0.5, 0.2619], ["H", 0.0, 0.8333, 0.2619], ["H", 1.0, 0.3333, 0.2619], ["O", 0.6845, 0.3384, 0.6499], ["O", 0.457, 0.8119, 0.7559], ["O", 0.5302, 0.1787, 0.7525], ["Zr", 0.1764, 0.5184, 0.6711], ["O", 0.4532, 0.4591, 0.7986], ["O", 0.1007, 0.7183, 0.8889], ["Zr", 0.8377, 0.4561, 0.6806], ["Al", 0.5242, 0.1635, 0.942], ["O", 0.9749, 0.074, 0.7798], ["Zr", 0.5133, 0.169, 0.6738], ["Zr", 0.0073, 0.6435, 0.7437], ["O", 0.0419, 0.4777, 0.9611], ["Al", 0.2736, 0.9944, 0.8212], ["Al", 0.6263, 0.9275, 0.7691], ["O", 0.1882, 0.2997, 0.9596], ["O", 0.6521, 0.4493, 0.8651], ["O", 0.1688, 0.2824, 0.806], ["Al", 0.6004, 0.6523, 0.9406], ["Zr", 0.8627, 0.4492, 0.8031], ["Zr", 0.8897, 0.858, 0.7977], ["O", 0.0204, 0.2812, 0.7528], ["O", 0.7428, 0.8601, 0.76], ["O", 0.2584, 0.4342, 0.7058], ["Al", 0.01, 0.2495, 0.791], ["O", 0.8339, 0.4214, 0.7545], ["Zr", 0.4866, 0.3105, 0.7757], ["O", 0.3337, 0.7129, 0.9601], ["O", 0.3019, 0.7143, 0.6969], ["O", 0.683, 0.8135, 0.6499], ["O", 0.3802, 0.4667, 0.8514], ["O", 0.9939, 0.4963, 0.65], ["Zr", 0.8802, 0.5624, 0.8817], ["O", 0.675, 0.535, 0.6955], ["Al", 0.1808, 0.1338, 0.791], ["O", 0.3387, 0.8508, 0.9147], ["O", 0.9383, 0.5474, 0.9236], ["O", 0.4912, 0.5173, 0.9113], ["O", 0.7639, 0.6637, 0.8084], ["O", 0.7342, 0.099, 0.7522], ["O", 0.9041, 0.298, 0.8078], ["O", 0.5171, 0.5221, 0.6546], ["O", 0.88, 0.1865, 0.9612], ["O", 0.1953, 0.224, 0.9083], ["O", 0.1051, 0.793, 0.9566], ["O", 0.2259, 0.5788, 0.748], ["Zr", 0.5092, 0.879, 0.9365], ["Zr", 0.2692, 0.7206, 0.7842], ["Al", 0.2753, 0.8282, 0.8787], ["O", 0.6218, 0.9452, 0.8064], ["O", 0.2719, 0.1687, 0.7574], ["O", 0.6499, 0.3822, 0.804], ["Zr", 0.4222, 0.6122, 0.8823], ["O", 0.1995, 0.8257, 0.7491], ["Al", 0.7352, 0.1516, 0.8877], ["O", 0.5218, 0.6596, 0.7157], ["O", 0.3853, 0.1869, 0.9604], ["O", 0.0048, 0.9901, 0.9594], ["O", 0.1091, 0.9526, 0.8034], ["O", 0.6165, 0.6956, 0.8554], ["O", 0.3942, 0.9857, 0.698], ["O", 0.2483, 0.5687, 0.9048], ["Al", 0.893, 0.0926, 0.7458], ["Zr", 0.0211, 0.1538, 0.9312], ["O", 0.1792, 0.3739, 0.6482], ["O", 0.8081, 0.7975, 0.6947], ["Zr", 0.7796, 0.8635, 0.8746], ["O", 0.705, 0.9984, 0.8685], ["O", 0.9052, 0.0742, 0.7095], ["O", 0.8381, 0.6605, 0.6493], ["O", 0.8247, 0.1388, 0.6492], ["Al", 0.3076, 0.4481, 0.8168], ["O", 0.4938, 0.0148, 0.9644], ["Zr", 0.7062, 0.6806, 0.7324], ["O", 0.1269, 0.9621, 0.7075], ["Zr", 0.954, 0.8154, 0.9328], ["O", 0.8403, 0.7155, 0.894], ["O", 0.9054, 0.2213, 0.9063], ["O", 0.5911, 0.7744, 0.9099], ["Zr", 0.5271, 0.9628, 0.8403], ["O", 0.2803, 0.5853, 0.8089], ["O", 0.9625, 0.6534, 0.7], ["Al", 0.5959, 0.2867, 0.8809], ["O", 0.3139, 0.6898, 0.6461], ["O", 0.6163, 0.8006, 0.9625], ["O", 0.1801, 0.8375, 0.6525], ["O", 0.7076, 0.274, 0.7029], ["O", 0.9214, 0.5402, 0.8414], ["Zr", 0.2978, 0.0272, 0.7308], ["O", 0.7829, 0.6879, 0.9556], ["Zr", 0.0193, 0.8339, 0.6767], ["Zr", 0.5983, 0.5298, 0.8318], ["O", 0.401, 0.7847, 0.8629], ["O", 0.4136, 0.2383, 0.7034], ["O", 0.888, 0.7228, 0.7546], ["O", 0.6053, 0.1562, 0.8601], ["O", 0.769, 0.3389, 0.8948], ["O", 0.3564, 0.9055, 0.8064], ["Zr", 0.1617, 0.6515, 0.9308], ["O", 0.6825, 0.3056, 0.9591], ["O", 0.621, 0.0899, 0.9191], ["O", 0.5456, 0.4666, 0.7432], ["O", 0.8827, 0.918, 0.8371], ["O", 0.3825, 0.1766, 0.6473], ["Zr", 0.45, 0.4315, 0.7012], ["O", 0.0195, 0.4514, 0.7048], ["O", 0.9244, 0.9634, 0.9084], ["O", 0.4864, 0.244, 0.9111], ["O", 0.4885, 0.9877, 0.6497], ["O", 0.3138, 0.9701, 0.8565], ["O", 0.9916, 0.9785, 0.6505], ["Al", 0.7081, 0.2462, 0.7412], ["Zr", 0.8383, 0.9969, 0.6713], ["Al", 0.3839, 0.6888, 0.7267], ["O", 0.3453, 0.1701, 0.8096], ["Al", 0.1225, 0.4182, 0.7298], ["O", 0.4962, 0.4998, 0.9627], ["Zr", 0.3637, 0.3275, 0.9325], ["Al", 0.3423, 0.8447, 0.6691], ["O", 0.0503, 0.6166, 0.7862], ["Zr", 0.8601, 0.3389, 0.9371], ["Al", 0.6905, 0.6627, 0.6664]]}, "structure_after_r2scan": {"lattice_angstrom": [[9.567, 5.524, 0.0], [-9.567, 5.524, 0.0], [0.0, 0.0, 46.008]], "sites_fractional": [["Ga", 0.9995, 0.4989, 0.6086], ["Ga", 0.1704, 0.8329, 0.6104], ["Ga", 0.002, 0.9996, 0.6096], ["Ga", 0.1688, 0.3364, 0.6096], ["Ga", 0.3351, 0.6697, 0.6075], ["Ga", 0.3389, 0.1682, 0.6096], ["Ga", 0.4987, 0.5006, 0.6132], ["Ga", 0.6677, 0.8309, 0.6097], ["Ga", 0.5014, 0.9995, 0.6099], ["Ga", 0.6683, 0.3356, 0.61], ["Ga", 0.835, 0.6651, 0.609], ["Ga", 0.833, 0.1659, 0.61], ["N", 0.1646, 0.6664, 0.595], ["N", 0.3339, 0.9982, 0.5957], ["N", 0.1691, 0.1676, 0.5971], ["N", 0.3376, 0.5027, 0.5959], ["N", 0.5048, 0.8357, 0.5956], ["N", 0.5035, 0.3392, 0.5963], ["N", 0.6666, 0.6637, 0.5964], ["N", 0.8351, 0.9986, 0.5959], ["N", 0.6666, 0.1674, 0.5963], ["N", 0.8343, 0.4996, 0.5955], ["N", 0.0035, 0.8333, 0.5965], ["N", 0.9994, 0.3319, 0.5957], ["Ga", 0.166, 0.6669, 0.553], ["Ga", 0.3333, 0.9995, 0.5535], ["Ga", 0.1671, 0.1669, 0.5539], ["Ga", 0.3349, 0.5003, 0.5536], ["Ga", 0.5012, 0.8343, 0.5533], ["Ga", 0.501, 0.3353, 0.554], ["Ga", 0.6657, 0.6655, 0.5539], ["Ga", 0.8334, 0.9997, 0.5536], ["Ga", 0.6666, 0.1668, 0.5537], ["Ga", 0.8332, 0.4997, 0.5532], ["Ga", 0.0008, 0.8333, 0.5537], ["Ga", 0.9998, 0.333, 0.5534], ["N", 0.0, 0.5, 0.5395], ["N", 0.1667, 0.8333, 0.5395], ["N", 0.0, 0.0, 0.5395], ["N", 0.1667, 0.3333, 0.5395], ["N", 0.3333, 0.6667, 0.5395], ["N", 0.3333, 0.1667, 0.5395], ["N", 0.5, 0.5, 0.5395], ["N", 0.6667, 0.8333, 0.5395], ["N", 0.5, 0.0, 0.5395], ["N", 0.6667, 0.3333, 0.5395], ["N", 0.8333, 0.6667, 0.5395], ["N", 0.8333, 0.1667, 0.5395], ["Ga", 0.0, 0.5, 0.4969], ["Ga", 0.1667, 0.8333, 0.4969], ["Ga", 0.0, 0.0, 0.4969], ["Ga", 0.1667, 0.3333, 0.4969], ["Ga", 0.3333, 0.6667, 0.4969], ["Ga", 0.3333, 0.1667, 0.4969], ["Ga", 0.5, 0.5, 0.4969], ["Ga", 0.6667, 0.8333, 0.4969], ["Ga", 0.5, 0.0, 0.4969], ["Ga", 0.6667, 0.3333, 0.4969], ["Ga", 0.8333, 0.6667, 0.4969], ["Ga", 0.8333, 0.1667, 0.4969], ["N", 0.1667, 0.6667, 0.483], ["N", 0.3333, 1.0, 0.483], ["N", 0.1667, 0.1667, 0.483], ["N", 0.3333, 0.5, 0.483], ["N", 0.5, 0.8333, 0.483], ["N", 0.5, 0.3333, 0.483], ["N", 0.6667, 0.6667, 0.483], ["N", 0.8333, 1.0, 0.483], ["N", 0.6667, 0.1667, 0.483], ["N", 0.8333, 0.5, 0.483], ["N", 0.0, 0.8333, 0.483], ["N", 1.0, 0.3333, 0.483], ["Ga", 0.1667, 0.6667, 0.4405], ["Ga", 0.3333, 1.0, 0.4405], ["Ga", 0.1667, 0.1667, 0.4405], ["Ga", 0.3333, 0.5, 0.4405], ["Ga", 0.5, 0.8333, 0.4405], ["Ga", 0.5, 0.3333, 0.4405], ["Ga", 0.6667, 0.6667, 0.4405], ["Ga", 0.8333, 1.0, 0.4405], ["Ga", 0.6667, 0.1667, 0.4405], ["Ga", 0.8333, 0.5, 0.4405], ["Ga", 0.0, 0.8333, 0.4405], ["Ga", 1.0, 0.3333, 0.4405], ["N", 0.0, 0.5, 0.4266], ["N", 0.1667, 0.8333, 0.4266], ["N", 0.0, 0.0, 0.4266], ["N", 0.1667, 0.3333, 0.4266], ["N", 0.3333, 0.6667, 0.4266], ["N", 0.3333, 0.1667, 0.4266], ["N", 0.5, 0.5, 0.4266], ["N", 0.6667, 0.8333, 0.4266], ["N", 0.5, 0.0, 0.4266], ["N", 0.6667, 0.3333, 0.4266], ["N", 0.8333, 0.6667, 0.4266], ["N", 0.8333, 0.1667, 0.4266], ["Ga", 0.0, 0.5, 0.384], ["Ga", 0.1667, 0.8333, 0.384], ["Ga", 0.0, 0.0, 0.384], ["Ga", 0.1667, 0.3333, 0.384], ["Ga", 0.3333, 0.6667, 0.384], ["Ga", 0.3333, 0.1667, 0.384], ["Ga", 0.5, 0.5, 0.384], ["Ga", 0.6667, 0.8333, 0.384], ["Ga", 0.5, 0.0, 0.384], ["Ga", 0.6667, 0.3333, 0.384], ["Ga", 0.8333, 0.6667, 0.384], ["Ga", 0.8333, 0.1667, 0.384], ["N", 0.1667, 0.6667, 0.3701], ["N", 0.3333, 1.0, 0.3701], ["N", 0.1667, 0.1667, 0.3701], ["N", 0.3333, 0.5, 0.3701], ["N", 0.5, 0.8333, 0.3701], ["N", 0.5, 0.3333, 0.3701], ["N", 0.6667, 0.6667, 0.3701], ["N", 0.8333, 1.0, 0.3701], ["N", 0.6667, 0.1667, 0.3701], ["N", 0.8333, 0.5, 0.3701], ["N", 0.0, 0.8333, 0.3701], ["N", 1.0, 0.3333, 0.3701], ["H", 0.3333, 1.0, 0.348], ["H", 0.1667, 0.1667, 0.348], ["H", 0.3333, 0.5, 0.348], ["H", 0.5, 0.8333, 0.348], ["H", 0.6667, 0.6667, 0.348], ["H", 0.6667, 0.1667, 0.348], ["H", 0.8333, 0.5, 0.348], ["H", 0.0, 0.8333, 0.348], ["H", 1.0, 0.3333, 0.348], ["Ga", 0.0057, 0.4988, 0.0005], ["Ga", 0.157, 0.8292, 0.9976], ["Ga", 0.0008, 0.0001, 0.9993], ["Ga", 0.1676, 0.3323, 0.9986], ["Ga", 0.3331, 0.672, 0.9993], ["Ga", 0.3349, 0.1666, 0.9998], ["Ga", 0.4978, 0.4992, 0.0018], ["Ga", 0.6605, 0.831, 0.0011], ["Ga", 0.4964, 0.0018, 0.0042], ["Ga", 0.6672, 0.3323, 0.0], ["Ga", 0.8245, 0.6691, 0.9971], ["Ga", 0.8374, 0.1674, 0.0005], ["N", 0.1654, 0.6695, 0.0137], ["N", 0.3232, 0.9953, 0.0139], ["N", 0.1676, 0.1655, 0.0137], ["N", 0.3305, 0.5026, 0.0133], ["N", 0.4975, 0.8347, 0.0154], ["N", 0.5022, 0.3331, 0.0145], ["N", 0.6645, 0.6666, 0.0146], ["N", 0.832, 0.9975, 0.0132], ["N", 0.6704, 0.1687, 0.0148], ["N", 0.8349, 0.5042, 0.0111], ["N", 0.9929, 0.83, 0.0129], ["N", 0.0034, 0.3327, 0.0149], ["Ga", 0.167, 0.6678, 0.056], ["Ga", 0.3303, 0.9989, 0.0564], ["Ga", 0.1668, 0.1667, 0.056], ["Ga", 0.3321, 0.5003, 0.0559], ["Ga", 0.4994, 0.8327, 0.0571], ["Ga", 0.5003, 0.333, 0.0566], ["Ga", 0.6672, 0.6668, 0.0566], ["Ga", 0.8334, 0.9997, 0.056], ["Ga", 0.6682, 0.1676, 0.0569], ["Ga", 0.8337, 0.5014, 0.0553], ["Ga", 0.999, 0.8327, 0.0556], ["Ga", 0.0011, 0.3333, 0.0566], ["N", 0.0, 0.5, 0.0704], ["N", 0.1667, 0.8333, 0.0704], ["N", 0.0, 0.0, 0.0704], ["N", 0.1667, 0.3333, 0.0704], ["N", 0.3333, 0.6667, 0.0704], ["N", 0.3333, 0.1667, 0.0704], ["N", 0.5, 0.5, 0.0704], ["N", 0.6667, 0.8333, 0.0704], ["N", 0.5, 0.0, 0.0704], ["N", 0.6667, 0.3333, 0.0704], ["N", 0.8333, 0.6667, 0.0704], ["N", 0.8333, 0.1667, 0.0704], ["Ga", 0.0, 0.5, 0.1129], ["Ga", 0.1667, 0.8333, 0.1129], ["Ga", 0.0, 0.0, 0.1129], ["Ga", 0.1667, 0.3333, 0.1129], ["Ga", 0.3333, 0.6667, 0.1129], ["Ga", 0.3333, 0.1667, 0.1129], ["Ga", 0.5, 0.5, 0.1129], ["Ga", 0.6667, 0.8333, 0.1129], ["Ga", 0.5, 0.0, 0.1129], ["Ga", 0.6667, 0.3333, 0.1129], ["Ga", 0.8333, 0.6667, 0.1129], ["Ga", 0.8333, 0.1667, 0.1129], ["N", 0.1667, 0.6667, 0.1268], ["N", 0.3333, 1.0, 0.1268], ["N", 0.1667, 0.1667, 0.1268], ["N", 0.3333, 0.5, 0.1268], ["N", 0.5, 0.8333, 0.1268], ["N", 0.5, 0.3333, 0.1268], ["N", 0.6667, 0.6667, 0.1268], ["N", 0.8333, 1.0, 0.1268], ["N", 0.6667, 0.1667, 0.1268], ["N", 0.8333, 0.5, 0.1268], ["N", 0.0, 0.8333, 0.1268], ["N", 1.0, 0.3333, 0.1268], ["Ga", 0.1667, 0.6667, 0.1694], ["Ga", 0.3333, 1.0, 0.1694], ["Ga", 0.1667, 0.1667, 0.1694], ["Ga", 0.3333, 0.5, 0.1694], ["Ga", 0.5, 0.8333, 0.1694], ["Ga", 0.5, 0.3333, 0.1694], ["Ga", 0.6667, 0.6667, 0.1694], ["Ga", 0.8333, 1.0, 0.1694], ["Ga", 0.6667, 0.1667, 0.1694], ["Ga", 0.8333, 0.5, 0.1694], ["Ga", 0.0, 0.8333, 0.1694], ["Ga", 1.0, 0.3333, 0.1694], ["N", 0.0, 0.5, 0.1833], ["N", 0.1667, 0.8333, 0.1833], ["N", 0.0, 0.0, 0.1833], ["N", 0.1667, 0.3333, 0.1833], ["N", 0.3333, 0.6667, 0.1833], ["N", 0.3333, 0.1667, 0.1833], ["N", 0.5, 0.5, 0.1833], ["N", 0.6667, 0.8333, 0.1833], ["N", 0.5, 0.0, 0.1833], ["N", 0.6667, 0.3333, 0.1833], ["N", 0.8333, 0.6667, 0.1833], ["N", 0.8333, 0.1667, 0.1833], ["Ga", 0.0, 0.5, 0.2258], ["Ga", 0.1667, 0.8333, 0.2258], ["Ga", 0.0, 0.0, 0.2258], ["Ga", 0.1667, 0.3333, 0.2258], ["Ga", 0.3333, 0.6667, 0.2258], ["Ga", 0.3333, 0.1667, 0.2258], ["Ga", 0.5, 0.5, 0.2258], ["Ga", 0.6667, 0.8333, 0.2258], ["Ga", 0.5, 0.0, 0.2258], ["Ga", 0.6667, 0.3333, 0.2258], ["Ga", 0.8333, 0.6667, 0.2258], ["Ga", 0.8333, 0.1667, 0.2258], ["N", 0.1667, 0.6667, 0.2397], ["N", 0.3333, 1.0, 0.2397], ["N", 0.1667, 0.1667, 0.2397], ["N", 0.3333, 0.5, 0.2397], ["N", 0.5, 0.8333, 0.2397], ["N", 0.5, 0.3333, 0.2397], ["N", 0.6667, 0.6667, 0.2397], ["N", 0.8333, 1.0, 0.2397], ["N", 0.6667, 0.1667, 0.2397], ["N", 0.8333, 0.5, 0.2397], ["N", 0.0, 0.8333, 0.2397], ["N", 1.0, 0.3333, 0.2397], ["H", 0.3333, 1.0, 0.2619], ["H", 0.1667, 0.1667, 0.2619], ["H", 0.3333, 0.5, 0.2619], ["H", 0.5, 0.8333, 0.2619], ["H", 0.6667, 0.6667, 0.2619], ["H", 0.6667, 0.1667, 0.2619], ["H", 0.8333, 0.5, 0.2619], ["H", 0.0, 0.8333, 0.2619], ["H", 1.0, 0.3333, 0.2619], ["O", 0.6871, 0.3383, 0.6504], ["O", 0.4487, 0.8249, 0.7562], ["O", 0.5281, 0.1897, 0.7538], ["Zr", 0.1788, 0.52, 0.6705], ["O", 0.4505, 0.4711, 0.799], ["O", 0.0881, 0.7501, 0.894], ["Zr", 0.8449, 0.4541, 0.6809], ["Al", 0.5198, 0.1665, 0.9423], ["O", 0.9656, 0.0836, 0.7795], ["Zr", 0.5126, 0.1721, 0.6742], ["Zr", 0.9984, 0.6584, 0.7454], ["O", 0.0354, 0.481, 0.9613], ["Al", 0.2612, 0.0035, 0.8223], ["Al", 0.6189, 0.9345, 0.7701], ["O", 0.1856, 0.3038, 0.9596], ["O", 0.645, 0.4548, 0.8657], ["O", 0.1628, 0.2923, 0.8055], ["Al", 0.5987, 0.6558, 0.9399], ["Zr", 0.8568, 0.463, 0.8046], ["Zr", 0.8764, 0.8625, 0.7982], ["O", 0.0165, 0.2953, 0.7533], ["O", 0.7224, 0.8516, 0.7635], ["O", 0.2557, 0.4401, 0.7065], ["Al", 0.0024, 0.26, 0.7916], ["O", 0.8303, 0.4325, 0.7554], ["Zr", 0.4784, 0.3164, 0.7765], ["O", 0.3305, 0.7137, 0.9602], ["O", 0.2941, 0.7181, 0.6968], ["O", 0.6828, 0.8166, 0.65], ["O", 0.3689, 0.4719, 0.8516], ["O", 0.9977, 0.5004, 0.6494], ["Zr", 0.8689, 0.5658, 0.8826], ["O", 0.6642, 0.5432, 0.6967], ["Al", 0.1705, 0.1409, 0.7908], ["O", 0.3338, 0.8588, 0.916], ["O", 0.9341, 0.5472, 0.9229], ["O", 0.4765, 0.5231, 0.9115], ["O", 0.7721, 0.6668, 0.8117], ["O", 0.7299, 0.1064, 0.7529], ["O", 0.8968, 0.3103, 0.8078], ["O", 0.5155, 0.525, 0.6543], ["O", 0.8765, 0.1887, 0.9611], ["O", 0.1916, 0.2275, 0.9083], ["O", 0.1015, 0.7946, 0.9577], ["O", 0.218, 0.5896, 0.7478], ["Zr", 0.505, 0.8827, 0.9367], ["Zr", 0.263, 0.7322, 0.7846], ["Al", 0.2634, 0.8419, 0.8809], ["O", 0.6088, 0.9523, 0.8071], ["O", 0.2639, 0.1742, 0.7574], ["O", 0.6422, 0.3889, 0.8048], ["Zr", 0.4098, 0.6185, 0.8819], ["O", 0.1926, 0.8364, 0.7501], ["Al", 0.7274, 0.1558, 0.8877], ["O", 0.5156, 0.672, 0.7166], ["O", 0.3806, 0.188, 0.9606], ["O", 0.0057, 0.9938, 0.9587], ["O", 0.0972, 0.9624, 0.8043], ["O", 0.6047, 0.7016, 0.855], ["O", 0.3894, 0.9894, 0.6983], ["O", 0.2338, 0.5781, 0.9033], ["Al", 0.8932, 0.1125, 0.7456], ["Zr", 0.0172, 0.1559, 0.9308], ["O", 0.1821, 0.3749, 0.6482], ["O", 0.8057, 0.8011, 0.695], ["Zr", 0.7686, 0.8681, 0.8752], ["O", 0.6924, 0.0011, 0.8689], ["O", 0.9, 0.0767, 0.7102], ["O", 0.8356, 0.6615, 0.6497], ["O", 0.8273, 0.1409, 0.6493], ["Al", 0.3022, 0.4576, 0.8166], ["O", 0.4937, 0.0186, 0.9649], ["Zr", 0.6942, 0.6869, 0.7327], ["O", 0.119, 0.9615, 0.7072], ["Zr", 0.9576, 0.8206, 0.931], ["O", 0.8208, 0.7133, 0.895], ["O", 0.8981, 0.2225, 0.9062], ["O", 0.5852, 0.7798, 0.9095], ["Zr", 0.514, 0.9682, 0.841], ["O", 0.2772, 0.5963, 0.8086], ["O", 0.9567, 0.6506, 0.701], ["Al", 0.5878, 0.2913, 0.8812], ["O", 0.3159, 0.6932, 0.6461], ["O", 0.613, 0.8021, 0.9622], ["O", 0.1767, 0.8381, 0.6524], ["O", 0.7054, 0.2789, 0.7039], ["O", 0.9249, 0.5453, 0.8437], ["Zr", 0.2907, 0.0349, 0.7303], ["O", 0.7872, 0.695, 0.9553], ["Zr", 0.0142, 0.831, 0.6765], ["Zr", 0.5932, 0.5379, 0.8323], ["O", 0.3848, 0.7922, 0.8638], ["O", 0.4111, 0.2416, 0.7036], ["O", 0.8771, 0.7331, 0.7558], ["O", 0.5951, 0.1612, 0.8604], ["O", 0.7603, 0.3412, 0.895], ["O", 0.3432, 0.9134, 0.8077], ["Zr", 0.1556, 0.6578, 0.9321], ["O", 0.6794, 0.3085, 0.9593], ["O", 0.6149, 0.0939, 0.9192], ["O", 0.5346, 0.4711, 0.7436], ["O", 0.8661, 0.9239, 0.8371], ["O", 0.3833, 0.1797, 0.6475], ["Zr", 0.4454, 0.4342, 0.7016], ["O", 0.0143, 0.4435, 0.7027], ["O", 0.9223, 0.9671, 0.9076], ["O", 0.482, 0.2498, 0.9117], ["O", 0.4875, 0.9904, 0.6501], ["O", 0.3003, 0.9799, 0.8577], ["O", 0.99, 0.9783, 0.6508], ["Al", 0.7045, 0.2565, 0.7425], ["Zr", 0.8379, 0.9985, 0.6718], ["Al", 0.3777, 0.7008, 0.7272], ["O", 0.3355, 0.1782, 0.8097], ["Al", 0.1202, 0.4287, 0.7297], ["O", 0.5011, 0.5023, 0.9624], ["Zr", 0.3592, 0.3309, 0.9328], ["Al", 0.3389, 0.848, 0.6691], ["O", 0.0438, 0.6291, 0.7873], ["Zr", 0.855, 0.3399, 0.9371], ["Al", 0.6878, 0.6652, 0.6666]]}, "definitions": "The barrier for holes is the channel's valence edge less the insulator's, and that for electrons is the insulator's conduction edge less the channel's. By our own rule, the glass's valence edge passes over one filled level for every 20 anions, which in oxides usually puts it 0.2 to 0.7 eV under the highest, and with nitrogen can put it further. Its conduction edge passes over up to as many empty levels that are spread over fewer than ten atoms.", "run_times": ["r²SCAN and HSE06 on the channel's crystal (4 atoms): 11 s on 16 vCPUs (Intel Xeon).", "melt, quench and vibrations of the glass with PET-MAD, 6 runs (112 atoms): 2,454 to 3,212 s each on 4 vCPUs (AMD EPYC).", "r²SCAN relaxation of the glass in the DFT code, 6 runs (112 atoms): 98 to 473 s each on 16 vCPUs (AMD EPYC, Intel Xeon).", "levels of the glass in the DFT code, once with HSE06 and twice with dielectric-dependent PBE0, 6 runs (112 atoms): 279 to 484 s each on 16 vCPUs (AMD EPYC, Intel Xeon).", "melt and quench of the insulator on the channel with PET-MAD, 10 runs (289 atoms): 643 to 2,499 s each on 16 vCPUs (AMD EPYC, Intel Xeon).", "r²SCAN relaxation of the stack in the DFT code, 10 runs (379 atoms): 356 to 819 s each on 16 vCPUs (AMD EPYC, Intel Xeon)."]}